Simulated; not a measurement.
{"formula": "Hf2SeS2", "space_group": "Immm", "property": "plasma frequency and Fermi velocity", "method": {"name": "r²SCAN", "program": "The DFT code and BoltzTraP2 26.3.1", "known_error": "In our tests on 28 metals, its plasma frequencies missed the measured ones by 13% in the median and were mostly too high, most of all in the magnets Fe and FeSn, at 1.7 and 2.6 times the measured."}, "notes": ["BoltzTraP2 interpolated the bands from 2236 irreducible k-points. The sums over the Fermi surface are at 300 K, without spin–orbit coupling. The plasma frequency is Drude's, unscreened. All electrons are taken to have one mean free path λ, which isn't calculated. Correlations that make electrons heavier are left out."], "structure": {"cell": {"a": 3.679, "b": 5.043, "c": 11.198}, "sites": [["Hf", "4i", 0, 0, 0.1734], ["Se", "2b", 0, 0.5, 0.5], ["S", "4j", 0.5, 0, 0.3352]], "relaxed_in": "r²SCAN", "starting_structure": "a calculated one from the Alexandria database"}, "values": {"plasma_frequency_eV": 4.82, "rms_fermi_velocity_1e5_m_per_s": 6.84, "resistivity_times_mean_free_path_1e-16_ohm_m2": 15.1, "lowest_plasma_frequency_eV": 2.77, "highest_plasma_frequency_eV": 6.44, "resistivity_times_mean_free_path_along_best_axis_1e-16_ohm_m2": 9.24, "resistivity_times_mean_free_path_along_worst_axis_1e-16_ohm_m2": 36.0}, "ground_state": {"method": "r²SCAN", "program": "dft", "energy_above_hull_meV_per_atom": 97, "magnetic_order": "none"}, "notes_on_the_results": {"notes": ["The plasma frequency is 6.44 eV along b, 4.52 along a and 2.77 along c, with a root mean square of 4.82. On their own k-mesh, these sums have 0.39 states per eV and atom at the Fermi level.", "The resistivity times λ is 9.24 × 10⁻¹⁶ Ω m² along b, 16.0 along a and 36.0 along c, with a harmonic mean of 15.1."]}, "run_times": {"this_property": ["r²SCAN single point with band energies, 5 runs (5 atoms, 480 k-points): from 9 s (bands at 162 k-points) to 21 s (bands at 320 k-points) on 4 vCPUs, summing to 70 s.", "r²SCAN single point with band energies, 2 runs (5 atoms, 480 k-points): 11 s (bands at 2,236 k-points) and 15 s (bands at 903 k-points) on 16 vCPUs.", "BoltzTraP2, band interpolation and Boltzmann transport, 4 runs (5 atoms, 4 bands): from 8 s (162 irreducible k-points) to 26 s (2,236 irreducible k-points) on 4 vCPUs (Intel Xeon), summing to 50 s.", "Together these used 15 vCPU-minutes."]}}